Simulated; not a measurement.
{"formula": "RbNb3VCl11", "space_group": "Pnma", "property": "altermagnetism and spin splitting", "method": {"name": "r²SCAN+U (U = 1 eV on V)", "program": "dft", "known_error": "Its classing of a given order agreed with a second analysis for all 137 antiferromagnets in our tests, so it is as sure as the calculated order and structure."}, "notes": ["These values belong to the calculated collinear order, which may well not be the real one, and another order would have others.", "In the calculated order, spins are opposed in all of the V–V pairs at 6.85 Å and in none at 7.20 Å. The real crystal's pattern can be another.", "The remaining notes are on the crystal's structure and ground state.", "In our tests on five chlorides and bromides, the gap in r²SCAN with a U was up to 1.5 eV too narrow.", "r²SCAN+U can choose the wrong magnetic order, or give one to a crystal that really has none."], "values": {"is_altermagnet": false, "largest_spin_moment_within_a_sphere_μB": 2.45, "best_other_order_less_best_altermagnet_meV_per_magnetic_atom": -2.2}, "structure": {"cell": {"a": 13.083, "b": 6.845, "c": 17.281}, "sites": [["Rb", "4c", 0.0087, 0.25, 0.2373], ["Nb", "4c", 0.3097, 0.25, 0.853], ["Nb", "8d", 0.2474, 0.5447, 0.4865], ["V", "4c", 0.3182, 0.25, 0.6629], ["Cl", "4c", 0.1381, 0.25, 0.91], ["Cl", "4c", 0.1723, 0.25, 0.5697], ["Cl", "4c", 0.3248, 0.25, 0.4157], ["Cl", "4c", 0.3439, 0.25, 0.0794], ["Cl", "4c", 0.4626, 0.25, 0.7546], ["Cl", "8d", 0.086, 0.5027, 0.4168], ["Cl", "8d", 0.1059, 0.0051, 0.0792], ["Cl", "8d", 0.2423, 0.0084, 0.7546]], "relaxed_in": "r²SCAN+U (U = 1 eV on V)", "starting_structure": "a measured one from the Crystallography Open Database"}, "ground_state": {"method": "r²SCAN+U", "program": "dft", "energy_above_hull_meV_per_atom": 0, "magnetic_order": "antiferromagnetic"}, "notes_on_the_results": {"notes": ["It isn't an altermagnet, since a translation takes one spin's atoms to the other's, which makes the two spins' bands the same at every k-point. Of the orders that were searched, the best altermagnet lies 2.2 meV per V higher. That compares the best order of each sort on the structure and k-points of the search's rougher runs, and so leaves out what each gains by relaxing."]}}